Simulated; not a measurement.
{"formula": "GaP", "space_group": "P6_3mc", "property": "relaxed structure and formation energy", "method": {"name": "r²SCAN", "program": "dft", "known_error": "On compounds other than oxides and halides in our tests, it missed measured formation enthalpies by 0.06 eV per atom and volumes by 1.6% on average. Its competing phases and elements may have used one too. Put on one zero, their energies agreed within 0.13 meV per atom in nine of ten, but about one magnetic run in fifty ended in another state."}, "notes": ["A learned potential took the relaxation's first steps, and DFT finished it. No distortion of lower symmetry was looked for, except any that an order of spins or orbitals brings, so the crystal may be unstable against one.", "The hull is built from a list of measured and predicted phases of these elements, in the same method. Most of those were relaxed by a learned potential and then loosely by DFT, which in a few left the potential's cell as it was.", "The relaxed crystal is itself among the listed phases, one from the Materials Project.", "The gap in r²SCAN is typically 20 to 30% too narrow, by our tests."], "values": {"formation_energy_eV_per_atom": -0.516, "energy_above_hull_meV_per_atom": 10, "cohesive_energy_eV_per_atom": 3.63, "band_gap_eV": 1.73, "gap_is_direct": true, "least_direct_gap_eV": 1.73, "density_g_per_cm3": 4.13, "volume_Å3_per_atom": 20.26, "magnetic_order": "none", "dimensions_of_bonding": 3, "is_polar": true, "nearest_neighbours_Å": {"Ga–P": 2.36}, "neighbours": {"Ga": "4 P (3 at 2.36 and 1 at 2.37 Å) [GaP₄ tetrahedron]", "P": "4 Ga (3 at 2.36 and 1 at 2.37 Å)"}, "shortest_distances_of_other_pairs_Å": {"Ga–Ga": 3.84}, "lowest_mixture_of_other_formulas": [{"formula": "GaP3", "space_group": "R-3m", "share_of_atoms": 0.667, "formation_energy_eV_per_atom": -0.1, "structure_is_by_analogy": true}, {"formula": "Ga", "share_of_atoms": 0.333}], "energy_above_that_mixture_meV_per_atom": -449}, "measured": ["Measured on GaP (P63mc): band gap 2.19 eV (nanostructure, film, 10 K, photoluminescence excitation).", "Measured on GaP (wurtzite, P63mc): band gap 2.13 eV (nanostructure, 4 K).", "Measured on GaP (F-43m): cohesive energy 163 kcal/mol (four-coordinate structure).", "Measured on GaP (sphalerite, F-43m): cohesive energy 168.8 kcal/mol (heat of atomization from formation and evaporation heats).", "Measured on GaP (zincblende, F-43m): density 4.136 g/cm³.", "Measured on GaP (zincblende, F-43m): density 4.13 g/cm³ (300 K).", "Measured on GaP (zinc blende, F-43m): density 4.1 g/cm³ (direct measurement).", "Measured on GaP (F-43m): formation enthalpy -100 kJ/mol, or -0.53 eV/atom (298 K, thermochemical tables).", "Measured on GaP (F-43m): formation enthalpy -101 kJ/mol, or -0.523 eV/atom.", "Measured on GaP (sphalerite, F-43m): formation enthalpy -24.4 kcal/mol (298 K, dissociation pressure).", "Measured on GaP (F-43m): volume 20.24 Å³/atom (diffraction)."], "structure": {"cell": {"a": 3.844, "c": 6.334}, "sites": [["Ga", "2b", "1/3", "2/3", 0], ["P", "2b", "1/3", "2/3", 0.3739]], "relaxed_in": "r²SCAN", "before_relaxation": {"source": "a calculated one from the Open Quantum Materials Database", "space_group": "P6_3mc", "cell": {"a": 3.869, "c": 6.377}, "sites": [["Ga", "2b", "1/3", "2/3", 0], ["P", "2b", "1/3", "2/3", 0.374]]}}, "notes_on_the_results": {"notes": ["Through its 4 P, Ga shares corners with 12 Ga (Ga–P–Ga 109 to 110°).", "The formation energy is relative to α-Ga and black P (measured enthalpies usually start from red P or else from white P, which lies higher).", "The crystal lies 10 meV per atom above another structure of this formula, a measured one (COD 9008846) in space group F-43m. That structure has a formation energy of −0.526 eV per atom and 20.3 Å³ per atom, and is listed with 2 atoms in its primitive cell. On its own mesh of k-points, that structure's gap is 1.9 eV in r²SCAN.", "No moments survive from a start with parallel spins.", "The band gap is direct, at Γ."]}, "run_times": {"relaxation_and_ground_state": ["r²SCAN single point, 2 runs (4 atoms): 3 s (600 k-points) and 4 s (144 k-points, spin-polarised) on 4 vCPUs.", "r²SCAN relaxation (4 atoms, 144 k-points, 4 steps): 3 s on 4 vCPUs (Intel Xeon 6975P-C).", "r²SCAN single point with band energies, 3 runs (4 atoms, 144 k-points): from 8 s (bands at 88 k-points) to 8 s (bands at 15 k-points) on 4 vCPUs, summing to 24 s.", "Together these used 2.3 vCPU-minutes."]}}